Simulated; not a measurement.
{"property": "segregation of a dopant, solute or vacancy to a planar fault", "host": "Ag", "host_structure": "fcc", "fault": "coherent twin boundary on (1 1 1)", "guest": "Sb on a site of Ag", "series": ["Guests on sites of Ag at the coherent twin boundary on (1 1 1) in fcc Ag"], "definition": "A segregation energy is that of the cell with the guest at a site, less that with it at the reference, 7.1 Å from the fault's middle. A negative one means that the fault binds the guest.", "method": "r²SCAN in VASP 6.6.1, with plane waves and PAW, in a fixed periodic cell of 168 sites, in which the faults lie 17 Å apart and the guest 10.1 Å from its images. The learned potential PET-MAD, which knows no charge, relaxed 12 starts, with the guest or its neighbours pushed off each site. r²SCAN relaxed every atom, from each ideal site, with no shake to break a start's symmetry. It took the PAW files Ag and Sb_GW, and our own optimiser moved the atoms. Any Bader charges are critic2's, on VASP's grid, and any moments are within the PAW spheres. The plane waves had a cutoff of 350 eV, with Gaussian smearing of 0.2 eV, and energies are taken to zero width. It was relaxed on 4×4×1 k-points, and its energy is on 6×6×2. Each final structure was run with and without spin, on the coarser mesh, and the lower state kept. PBEsol and RPBE repeated the main sites as single points on r²SCAN's structures, at 350 and 350 eV. The structures were scaled by 0.987 for PBEsol and 1.026 for RPBE, which brings the pure host to that functional's own volume. There is no spin–orbit coupling, and no vibration or temperature. Neighbours are listed out to 3.54 Å, or to 1.22 times the nearest one's distance if that is more. The clean fault's and the perfect crystal's values are from smaller cells, with their own meshes and cutoffs.", "known_errors": "No segregation energy has been checked directly. The changes that they imply in an intrinsic fault's energy missed their check against four measured alloys of Cu and Ag, with 5 to 10% of solute: all fell, as measured, but the median error was 75% (8 mJ/m²), and the three of Cu fell too far. Wider or longer cells, or denser k-meshes, moved the energies of ten substitutional solutes in nonmagnetic elemental metals by 0.005 eV (5%) on average, and at most by 0.02. Larger cells weren't tried in compounds. A search with three times the starts and no symmetry changed one of 13 cases drawn at random, none of them an interstitial, by over 0.01 eV. That was Ni in TiN, by 0.06, which can leave its site in several directions. A metal's expansion is an estimate, corrected by the finer mesh's stress and a guessed stiffness, and can differ by 0.05 Å from its relaxed structure's. Any checks and tests that are quoted were made in another program, our DFT code, on like cells. On six nonmagnetic solutes in metals, the two programs' segregation energies differed on average by 0.005 eV (6%) in r²SCAN, and 0.006 (9%) in PBEsol and RPBE.", "segregation_energy_on_the_site_nearest_the_fault's_middle_eV": {"r2SCAN": -0.03, "PBEsol": -0.044, "RPBE": -0.018}, "agreement": "The methods agree on the sign. They span 0.026, or 85% of their mean size.", "sites": [{"height_ang": 0.0, "segregation_energy_eV": {"r2SCAN": -0.03, "PBEsol": -0.044, "RPBE": -0.018}, "r2SCAN": {"without_the_guest": {"stacking": "hexagonal", "neighbours_ang": "6 Ag at 2.904, 6 Ag at 2.909"}, "neighbours_ang": "6 Ag at 2.951, 6 Ag at 2.965", "move_off_the_site_ang": 0.0, "bader_charge_e": 0.0, "segregation_on_the_coarser_mesh_eV": -0.022}}, {"height_ang": -2.38, "segregation_energy_eV": {"r2SCAN": -0.018, "PBEsol": -0.033, "RPBE": -0.01}, "r2SCAN": {"without_the_guest": {"stacking": "cubic", "neighbours_ang": "9 Ag at 2.904, 3 Ag at 2.909"}, "neighbours_ang": "6 Ag at 2.950, 6 Ag at 2.963", "move_off_the_site_ang": 0.0, "bader_charge_e": 0.0, "segregation_on_the_coarser_mesh_eV": -0.009}}, {"height_ang": -4.75, "segregation_energy_eV": {"r2SCAN": -0.001}, "r2SCAN": {"without_the_guest": {"stacking": "cubic", "neighbours_ang": "12 Ag at 2.905"}, "neighbours_ang": "6 Ag at 2.950, 6 Ag at 2.962", "move_off_the_site_ang": 0.0, "bader_charge_e": 0.0, "segregation_on_the_coarser_mesh_eV": 0.004}}, {"height_ang": -7.12, "role": "the reference", "stands_at_eV": 0.0, "r2SCAN": {"without_the_guest": {"stacking": "cubic", "neighbours_ang": "12 Ag at 2.905"}, "neighbours_ang": "6 Ag at 2.950, 6 Ag at 2.962", "move_off_the_site_ang": 0.0, "bader_charge_e": 0.0}}], "clean_fault_r2SCAN": {"energy_mJ_per_m2": 9.3, "expansion_along_the_normal_ang": 0.01, "volume_for_each_site_ang3": 17.33}, "perfect_crystal_r2SCAN": {"space_group": "Fm-3m (225)", "unstrained_cell_to_which_the_indices_refer": {"a_ang": 4.106, "b_ang": 4.106, "c_ang": 4.106, "alpha": 90.0, "beta": 90.0, "gamma": 90.0}, "bulk_modulus_at_fixed_shape_and_sites_GPa": 103}, "structures_r2SCAN": {"about": "The atoms are those nearest the guest, in Å from it, with z along the fault's normal.", "cell_ang": [[8.711, -5.029, 0.0], [0.0, 10.058, 0.0], [0.0, 0.0, 33.229]], "at_a_height_of_0.0_ang": ["Sb 0.000 0.000 0.000", "Ag 1.482 2.552 0.000", "Ag 2.951 0.008 0.000", "Ag -1.469 -2.559 0.000", "Ag 1.469 -2.559 0.000", "Ag -2.951 0.008 0.000", "Ag -1.482 2.552 0.000", "Ag 1.474 0.851 -2.428", "Ag 1.474 0.851 2.428", "Ag 0.000 -1.702 -2.428", "Ag 0.000 -1.702 2.428", "Ag -1.474 0.851 -2.428", "Ag -1.474 0.851 2.428", "Ag -2.911 -1.680 -2.394", "Ag -2.911 -1.680 2.394", "Ag 2.911 -1.680 -2.394", "Ag 2.911 -1.680 2.394", "Ag 0.000 3.361 -2.394", "Ag 0.000 3.361 2.394", "Ag -4.348 -2.510 0.000", "Ag 0.000 5.021 0.000", "Ag 4.348 -2.510 0.000", "Ag 1.452 -4.197 -2.392", "Ag 1.452 -4.197 2.392", "Ag -2.909 3.356 -2.392", "Ag -2.909 3.356 2.392", "Ag -1.453 -0.839 -4.774", "Ag -1.453 -0.839 4.774", "Ag 1.453 -0.839 -4.774", "Ag 1.453 -0.839 4.774"], "at_the_reference": ["Sb 0.000 0.000 0.000", "Ag 1.475 2.555 0.000", "Ag 2.950 0.000 0.000", "Ag -1.475 -2.555 0.000", "Ag 1.475 -2.555 0.000", "Ag -2.950 0.000 0.000", "Ag -1.475 2.555 0.000", "Ag 1.475 0.852 -2.423", "Ag -1.475 -0.852 2.423", "Ag 1.475 -0.852 2.423", "Ag 0.000 -1.704 -2.423", "Ag 0.000 1.704 2.423", "Ag -1.475 0.852 -2.423", "Ag 2.914 1.682 2.394", "Ag -2.914 -1.682 -2.394", "Ag 0.000 -3.364 2.394", "Ag 2.914 -1.682 -2.394", "Ag -2.914 1.682 2.394", "Ag 0.000 3.364 -2.394", "Ag 4.355 2.515 0.000", "Ag 0.000 -5.029 0.000", "Ag -4.355 2.515 0.000", "Ag 2.906 -3.356 2.385", "Ag 1.453 -4.195 -2.385", "Ag -1.453 4.195 2.385", "Ag -2.906 3.356 -2.385", "Ag 1.453 0.839 4.768", "Ag 0.000 -1.678 4.768", "Ag -1.453 0.839 4.768", "Ag -1.453 -0.839 -4.768"]}, "run_times": ["r²SCAN relaxation of the perfect crystal, in VASP (1 atoms): 360 s on 16 vCPUs (AMD EPYC).", "r²SCAN relaxation of a fault, with single points of it and of the perfect crystal, in VASP (14 atoms): 1,988 s on 32 vCPUs (AMD EPYC).", "a search of a guest's sites and forms on the learned potential PET-MAD (168 atoms): 43 s on 16 vCPUs (Intel Xeon).", "r²SCAN runs of the wide cell without a guest, in VASP, 2 runs (168 atoms): 2,206 to 20,328 s each on 32 vCPUs (Intel Xeon).", "r²SCAN relaxation and single point of a guest at one site, in VASP, 4 runs (168 atoms): 12,240 to 17,843 s each on 32 vCPUs (AMD EPYC, Intel Xeon).", "PBEsol search for the perfect crystal's volume, in VASP (1 atoms): 79 s on 16 vCPUs (AMD EPYC).", "PBEsol single points on r²SCAN's structures, in VASP, 3 runs (168 atoms): 5,554 to 11,981 s each on 32 vCPUs (AMD EPYC).", "RPBE search for the perfect crystal's volume, in VASP (1 atoms): 108 s on 16 vCPUs (AMD EPYC).", "RPBE single points on r²SCAN's structures, in VASP, 3 runs (168 atoms): 3,975 to 6,461 s each on 32 vCPUs (AMD EPYC, Intel Xeon)."]}